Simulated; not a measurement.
{"formula": "Mn2PtAuSb2", "space_group": "R3m", "property": "plasma frequency and Fermi velocity", "method": {"name": "r²SCAN", "program": "The DFT code and BoltzTraP2 26.3.1", "known_error": "In our tests on 28 metals, its plasma frequencies missed the measured ones by 13% in the median and were mostly too high, most of all in the magnets Fe and FeSn, at 1.7 and 2.6 times the measured."}, "notes": ["BoltzTraP2 interpolated the bands from 169 irreducible k-points. The sums over the Fermi surface are at 300 K, without spin–orbit coupling. The plasma frequency is Drude's, unscreened. All electrons are taken to have one mean free path λ, which isn't calculated. Correlations that make electrons heavier are left out.", "These are the figures of the magnetic order that is given, and can change much with that order.", "The remaining notes are on the crystal's structure and ground state.", "r²SCAN can give a metal moments that are too large, or that the real one lacks, and can choose the wrong order.", "r²SCAN's large moments on Mn made several metals' volumes over 5% too large in our tests."], "structure": {"cell": {"a": 4.461, "c": 21.947}, "sites": [["Mn", "3a", 0, 0, 0], ["Mn", "3a", 0, 0, 0.4946], ["Pt", "3a", 0, 0, 0.1214], ["Au", "3a", 0, 0, 0.6231], ["Sb", "3a", 0, 0, 0.2438], ["Sb", "3a", 0, 0, 0.75]], "relaxed_in": "r²SCAN", "starting_structure": "a calculated one from the Alexandria database"}, "values": {"plasma_frequency_eV": 4.24, "rms_fermi_velocity_1e5_m_per_s": 8.5, "resistivity_times_mean_free_path_1e-16_ohm_m2": 24.6, "lowest_plasma_frequency_eV": 4.14, "highest_plasma_frequency_eV": 4.28, "resistivity_times_mean_free_path_along_best_axis_1e-16_ohm_m2": 23.6, "resistivity_times_mean_free_path_along_worst_axis_1e-16_ohm_m2": 26.9, "spin_polarisation_of_current_percent": 94}, "ground_state": {"method": "r²SCAN", "program": "dft", "energy_above_hull_meV_per_atom": 15, "magnetic_order": "ferromagnetic"}, "notes_on_the_results": {"notes": ["The plasma frequency is 4.28 eV in the ab plane and 4.14 along c, with a root mean square of 4.24.", "The resistivity times λ is 23.6 × 10⁻¹⁶ Ω m² in the ab plane and 26.9 along c, with a harmonic mean of 24.6.", "The mean plasma frequency is 4.17 eV for the majority spin and 0.74 eV for the minority spin, which add in squares. In these sums the two spins have 0.17 and 0.03 states per eV and atom, with root-mean-square velocities of 9.20 and 3.59 × 10⁵ m/s. With one relaxation time, the current's spin polarisation is 94%, in favour of the majority spin."]}, "run_times": {"this_property": ["r²SCAN single point with band energies, 3 runs (6 atoms, 864 k-points, spin-polarised): from 15 s (bands at 88 k-points) to 47 s (bands at 320 k-points) on 16 vCPUs, summing to 84 s.", "BoltzTraP2, band interpolation and Boltzmann transport, 2 runs (6 atoms, 9 bands): 14 s (88 irreducible k-points) and 20 s (169 irreducible k-points) on 4 vCPUs (AMD EPYC).", "Together these used 25 vCPU-minutes."]}}